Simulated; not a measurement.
{"formula": "SbO(AsO4)", "space_group": "P2_12_12_1", "property": "second-order optical susceptibility", "method": {"name": "r²SCAN perturbation theory to third order, for the electrons at low frequency with the ions held", "program": "The DFT code, with our own scripts for the figures over directions", "known_error": "In our tests on 17 crystals with gaps over 1.5 eV in r²SCAN, a main entry was typically 15% from the one measured with infrared light and at worst 3 times it, in NaNO₂, and small entries were far rougher."}, "notes": ["The response has local fields but no excitons, and keeps r²SCAN's own gap, which is about 2.8 eV on its k-mesh, though a mesh can miss the band edges.", "d is half of χ⁽²⁾, in Voigt's notation with x, y and z along a, b and c. Symmetry, and Kleinman's at low frequency, gives the entries that aren't listed, and all change sign in the inverted crystal.", "A powder's d is Kurtz and Perry's root mean square over orientations, which ignores phase matching. The largest d is a size, without its sign.", "Miller's ratio is the powder's d over the cube of the mean linear susceptibility.", "The values leave out spin–orbit coupling.", "The remaining notes are on the crystal's structure and ground state.", "The gap in r²SCAN is typically 20 to 30% too narrow, by our tests."], "caution": "The crystal's structure or ground state is in some doubt; see the notes after the results.", "values": {"powder_d_pm_per_V": 0.36, "largest_d_with_pump_and_harmonic_polarised_alike_pm_per_V": 0.49, "light_polarised_for_that_d": "at θ = 55° from z and φ = 45° from x", "d_pm_per_V": {"d14": 0.43}, "refractive_indices_for_light_polarised": {"along a": 1.803, "along b": 1.748, "along c": 1.759}, "miller_ratio_pm_per_V": 0.037}, "structure": {"cell": {"a": 4.923, "b": 8.789, "c": 9.215}, "sites": [["Sb", "4a", 0.1171, 0.152, 0.3972], ["As", "4a", 0.1069, 0.5291, 0.7879], ["O", "4a", 0.0503, 0.5011, 0.9675], ["O", "4a", 0.0797, 0.8243, 0.0283], ["O", "4a", 0.1778, 0.6123, 0.2454], ["O", "4a", 0.1869, 0.0201, 0.8061], ["O", "4a", 0.2226, 0.706, 0.7494]], "relaxed_in": "r²SCAN", "starting_structure": "a calculated one from the Materials Project"}, "ground_state": {"method": "r²SCAN", "program": "dft", "energy_above_hull_meV_per_atom": 0, "magnetic_order": "none"}, "notes_on_the_results": {"notes": ["The remaining notes are on the crystal's structure and ground state.", "Only estimates put some other structures of this formula higher, so one may still be lower. They rest partly on a stored DFT result in the DFT code's r²SCAN+rVV10, shifted by a fit to the scale of the DFT code's r²SCAN, and partly on a structure that a learned potential relaxed, and DFT didn't."]}, "run_times": {"this_property": ["r²SCAN DFPT Raman tensors and χ⁽²⁾ with their ground state (28 atoms, 45 k-points, further k-points of its own for the field's response): 3.6 min on 16 vCPUs (AMD EPYC)."]}}